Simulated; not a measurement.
{"what": "the O 1s and Al 2p XPS lines at a defect", "defect": "interstitial H", "place": "5.8 Å into the amorphous Al₂O₃ from interface 1, amorphous In₃GaZn₂O₈ under amorphous Al₂O₃", "stack": "amorphous Al₂O₃ on amorphous In₃GaZn₂O₈", "series": ["XPS lines: interstitial H in a stack of amorphous Al₂O₃ on amorphous In₃GaZn₂O₈, by its depth at interface 2, amorphous In₃GaZn₂O₈ over amorphous Al₂O₃"], "model": "The clean cell has 270 atoms and is 11.0 × 11.0 Å in the plane. It repeats 15 Å of amorphous In₃GaZn₂O₈ and 12 Å of amorphous Al₂O₃, with no vacuum. The periodic stack has 15 Å of amorphous In₃GaZn₂O₈ and 12 Å of amorphous Al₂O₃, with two abrupt interfaces and no hydrogen. Both glasses were melted and quenched together, with walls to keep their cations from mixing, on the learned potential NEP89, and then annealed on the learned potential PET-MAD, while a restraint kept the layers from polarising along the normal. This one was chosen from 8 that r²SCAN relaxed, by their energies, gaps, built-in fields and odd coordinations. It was quenched as InGaZnO₄, and In then replaced half of the Ga, evenly in depth and on the sites with more neighbours. r²SCAN aged it by keeping whichever of 882 local disturbances lowered it, and relaxed its atoms and its period at a fixed area. The glass rearranged on that replacement, with atoms moving by up to 2.1 Å, so a site may have other neighbours than in the InGaZnO₄ stack. It is one model of many possible local structures.", "method": "XPS binding energies by ΔSCF in VASP 6.6.1, with plane waves to 420 eV and PAW potentials, in the screened hybrid HSE06, the meta-GGA r²SCAN and the GGA PBEsol, each self-consistent. A binding energy is the total energy with one core electron taken from one atom, less the ground state's, with the atoms held. The valence electrons relax about the hole. The hole is spherical and has no spin, and the other core electrons are frozen, so there are no multiplets, spin–orbit splittings, satellites or widths. The structures were relaxed beforehand in our DFT code's HSE06. The runs have the one k-point (¼, ¼, ¼). The electron leaves the cell, and the hole's periodic images are removed by this study's own solution of Komsa and Pasquarello's model, with the layers' calculated optical permittivities. That leaves a lone hole at its nearest interface, with the thick layer on each side going on for ever, and with any layer of under 8.5 Å between them as it is. No layer has free carriers. The defect has the lowest form that a search found near its site, from starts that were built by rule or proposed by learned potentials. It's named as it was built, and its bonds show what it became. Only a few of the added and near atoms have a hole. Most near ones were picked for a bond to an added atom or for the largest change of their potential in our DFT code, so they aren't typical. Each charge has the spin that a search for lower electronic states found in our DFT code, and keeps it with the hole. Of the charges that stayed at the defect, those given are up to three that HSE06 has lowest as the Fermi level crosses the upper half of the gap of amorphous In₃GaZn₂O₈, with the one at its top, and the neutral one of a bare O vacancy. None under −4 was tried, and those over +4 only for some impurities and added protons. The defect's own images are removed by that model too, with static permittivities, and its cell is lined up with the clean stack at the far atoms. The PAW files are Al_GW, Ga_d, H, In_d, O and Zn. VASP's warning from BRMIX comes once, as a charged cell's run starts from neutral atoms' densities, and is harmless there. Where mixing didn't settle, a run went on by direct minimisation, and any error from FEXCP is that first try's.", "known_errors": "Against measurements, this study's HSE06 values (r²SCAN's at metals) were off on average by 0.32 eV (28.4%) in 55 shifts of atoms at interfaces or defects (with the right sign in 50 of the 51 of 0.3 eV or more), 0.33 eV (12.1%) in 16 shifts between layers (with the right sign in 16 of the 16 of 0.3 eV or more) and 0.42 eV (42% of a typical shift of 1 eV) in 38 lines counted from another element's or from a metal's Fermi level. Our marks are 25% with nine right signs in ten for each of the first two groups, and 0.5 eV for the third. By those, the first misses. Without GeO₂'s values, whose miss led us to change Ge's PAW file, the first group was 0.29 eV (26.6%) off, and the first misses. 49 more measured values have no calculated one. A measured peak's assignment to a bonding is itself often inferred, and some were measured on another shell, as Ga's and Ge's 3d. Of the shifts in the first two groups, O's 12 were 0.50 eV (32.1%) off. As a test of the frozen core, HSE06's shifts between gas molecules were set against all-electron ΔSCF in PySCF: O 1s was, on average over 15 shifts, 0.02 eV (1%) off; Al 2p was, on average over 2 shifts, 0.15 eV (12%) off. In r²SCAN, a cell of twice the area moved six shifts in three clean stacks by up to 0.04 eV (4% of a shift of 1 eV), and a 4 × 4 mesh of k-points by up to 0.01. A shift between two layers includes this model's interface dipole. Its error can only be judged from the band offsets, which have the functional's own error too. Over this study's defects the size checks average 0.02, 0.03 and 0.07 eV at charges 0, ±1 and ±2 (about 9, 3 and 6% of the initial-state changes), though far-reaching forms have none. At ±3 and ±4, where few have one, the correction for the defect's images averages 0.4 eV (25%). No higher charge has one, so those are the least sure. ", "notes": ["With the defect in charge +1, 4 bonds beyond the defect's own atoms have formed or broken, so the changes include a rearrangement of the stack."], "conventions": "A shift is positive where the binding energy is higher, and counts from a layer's mean line in the clean stack: O 1s from that of the amorphous In₃GaZn₂O₈ and O 1s and Al 2p from that of the amorphous Al₂O₃. A mean line is that of the layer's regular inner atoms, with their mean initial state and the mean screening of up to three of them. A shift's initial-state part is that of the core's Kohn–Sham level in the ground state, and its final-state part is the rest, which comes from how the hole is screened. Where both layers have an element, each atom's shift counts from the layer in which it lies. No shift between the two layers is given, since this model's interface dipole is probably far from a real stack's. Each binding energy is calculated as a difference from the same line in a gas, and put on an absolute scale by the measured O 1s at 539.9 eV in H₂O (as given in Huang, J. Chem. Theory Comput., 20, 7990, 2024) and Al 2p at 79.33 eV in Al(C₅H₇O₂)₃ (as given in Schaaf, Lawrence Berkeley Laboratory preprint LBL-4176, 1975, on an old scale that is probably about 0.2 eV low). A shift uses no measured value. The valence edge of amorphous In₃GaZn₂O₈ is its bulk's, at the layer's middle in the clean stack, in each functional's own bands, and a crystal's includes spin–orbit coupling. Its distance from this cell's last filled level is our DFT code's, with r²SCAN's for PBEsol. A measurement from the Fermi level is higher by that level's height over the edge. An IAO charge is an atom's charge in our DFT code's intrinsic atomic orbitals, in HSE06, without the hole. Atoms keep their numbers in the clean stack. A depth counts from the plane that divides two layers, which an interface's own atoms can lie on either side of. Interface 1 is amorphous In₃GaZn₂O₈ under amorphous Al₂O₃. Interface 2 is amorphous In₃GaZn₂O₈ over amorphous Al₂O₃. Added atoms follow the last. A change is an atom's binding energy with the defect, less its own in the clean stack. Places in Å count from the defect's centre, with z across the layers. A size check is what a cell of twice the area, relaxed again, would add to a line's initial-state part, going by the potential at that atom in our DFT code's HSE06. The values don't include it.", "mean_lines_of_the_clean_stack": [{"line": "O 1s", "layer": "amorphous In₃GaZn₂O₈", "inner_atoms": 47, "of_which_a_hole_counts_in_the_mean": 3, "shift_eV": "the zero", "O 1s binding energy from the valence edge of amorphous In₃GaZn₂O₈, eV": {"HSE06": 527.79, "r²SCAN": 528.61, "PBEsol": 528.94}, "standard_deviation_of_their_initial_state_shifts_in_PBEsol_eV": 0.36, "slope_of_the_layer's_initial_state_shifts_along_z_in_PBEsol_eV_per_nm": 0.07, "part of the line that is screening by the other layers, in the continuum model, eV": 0.03}, {"line": "Al 2p", "layer": "amorphous Al₂O₃", "inner_atoms": 25, "of_which_a_hole_counts_in_the_mean": 3, "shift_eV": "the zero", "Al 2p binding energy on a scale that puts the mean O 1s line of the amorphous Al₂O₃ at 531 eV, eV": {"HSE06": 74.49, "r²SCAN": 74.42, "PBEsol": 74.34}, "standard_deviation_of_their_initial_state_shifts_in_PBEsol_eV": 0.36, "slope_of_the_layer's_initial_state_shifts_along_z_in_PBEsol_eV_per_nm": 0.36, "part of the line that is screening by the other layers, in the continuum model, eV": -0.06}, {"line": "O 1s", "layer": "amorphous Al₂O₃", "inner_atoms": 37, "of_which_a_hole_counts_in_the_mean": 3, "shift_eV": "the zero", "standard_deviation_of_their_initial_state_shifts_in_PBEsol_eV": 0.4, "slope_of_the_layer's_initial_state_shifts_along_z_in_PBEsol_eV_per_nm": 0.36, "part of the line that is screening by the other layers, in the continuum model, eV": -0.06}], "the_same_atoms_in_the_clean_stack": [{"atom": "O205", "place": "3.2 Å into the amorphous Al₂O₃ from interface 1", "bonds_angstrom": {"Al183": 1.738, "Al154": 1.775, "Al171": 1.919}, "bond_angles_degrees": [97, 118, 140], "iao_charge": -0.91, "O 1s shift, eV": {"HSE06": -0.29, "r²SCAN": -0.28, "PBEsol": -0.3}, "parts_of_PBEsol's_shift_eV": {"initial_state": -0.36, "final_state": 0.06}}, {"atom": "Al188", "place": "4.9 Å into the amorphous Al₂O₃ from interface 1", "bonds_angstrom": {"O228": 1.814, "O107": 1.823, "O220": 1.841, "O221": 1.85, "O200": 1.875}, "iao_charge": 1.34, "Al 2p shift, eV": {"HSE06": 0.07, "r²SCAN": 0.09, "PBEsol": 0.07}, "parts_of_PBEsol's_shift_eV": {"initial_state": 0.05, "final_state": 0.02}}], "with_the_defect": [{"charge": "+1", "net_spin_moment_mu_B": 0, "Fermi levels at which our DFT code's HSE06 has it lowest of the charges that stayed at the defect, in eV over the valence edge of amorphous In₃GaZn₂O₈ where that layer comes nearest, in a gap of 2.26 eV": [0.0, 2.26], "place": "4.1 Å into the amorphous Al₂O₃ from interface 1", "new_bonds_angstrom": {"O134–Al171": 1.96, "O205–H271": 1.02}, "broken_bonds_angstrom": {"O134–Al179": 2.73, "Al171–O205": 2.8, "Al176–O228": 2.53}, "atoms_with_a_hole": [{"atom": "O205", "which": "bonded to the added H", "place": "3.6 Å into the amorphous Al₂O₃ from interface 1", "bonds_angstrom": {"H271": 1.021, "Al183": 1.745, "Al154": 1.809}, "bond_angles_degrees": [97, 97, 164], "iao_charge": -0.81, "O 1s shift, eV": {"HSE06": 1.36, "r²SCAN": 1.35, "PBEsol": 1.22}, "parts_of_PBEsol's_shift_eV": {"initial_state": 0.88, "final_state": 0.34}, "change_eV": {"HSE06": 1.64, "r²SCAN": 1.63, "PBEsol": 1.52}, "parts_of_PBEsol's_change_eV": {"initial_state": 1.24, "final_state": 0.28}, "size_check_eV": 0.0}, {"atom": "Al188", "which": "2.6 Å from the defect's centre", "place": "4.9 Å into the amorphous Al₂O₃ from interface 1", "bonds_angstrom": {"O228": 1.835, "O107": 1.845, "O221": 1.853, "O220": 1.862, "O200": 1.888}, "iao_charge": 1.33, "Al 2p shift, eV": {"HSE06": 0.61, "r²SCAN": 0.61, "PBEsol": 0.56}, "parts_of_PBEsol's_shift_eV": {"initial_state": 0.55, "final_state": 0.01}, "change_eV": {"HSE06": 0.54, "r²SCAN": 0.52, "PBEsol": 0.5}, "parts_of_PBEsol's_change_eV": {"initial_state": 0.5, "final_state": 0.0}, "size_check_eV": 0.02}], "near_atoms_angstrom": {"H271": [0.0, 0.0, 0.0], "O205": [-0.88, -0.19, -0.49], "O228": [1.35, 0.45, 0.29], "Al183": [-0.82, -1.93, -0.33], "Al154": [-1.44, 1.52, -0.61], "O220": [0.67, -2.16, 0.58], "Al171": [1.44, 0.88, -1.65], "O79": [-1.15, 1.83, 1.13], "O210": [0.17, 2.1, -1.28], "Al156": [0.82, 2.04, 1.17], "Al188": [2.21, -1.11, 0.72], "O229": [1.77, -0.82, -2.08], "O122": [-0.82, -2.55, -1.96], "O199": [-2.27, -2.51, 0.43], "O215": [-2.87, 1.17, -1.6], "O212": [1.21, 1.65, 2.85], "O71": [-2.73, -0.14, 2.22]}, "PBEsol's initial-state changes of the near atoms' lines, with no hole, eV": {"O205 1s": 1.24, "O228 1s": 0.47, "Al183 2p": 0.4, "Al154 2p": 0.4, "O220 1s": 0.37, "Al171 2p": 0.34, "O79 1s": 0.23, "O210 1s": 0.42, "Al156 2p": 0.29, "Al188 2p": 0.5, "O229 1s": 0.32, "O122 1s": 0.42, "O199 1s": 0.24, "O215 1s": 0.32, "O212 1s": 0.3, "O71 1s": 0.17}}], "agreement_of_the_functionals_on_the_changes": {"margin": 0.1, "all methods": {"on_each_atom's_sign": {"agree": 2, "disagree": 0}, "on_each_pair's_order": {"agree": 1, "disagree": 0}}, "r²SCAN against HSE06": {"on_each_atom's_sign": {"agree": 2, "disagree": 0}, "on_each_pair's_order": {"agree": 1, "disagree": 0}, "mean_difference": -0.015, "mean_absolute_difference_as_percent_of_the_mean_size": 1.4, "mean_absolute_difference_in_changes_between_atoms_as_percent_of_their_mean_size": 0.9}, "PBEsol against HSE06": {"on_each_atom's_sign": {"agree": 2, "disagree": 0}, "on_each_pair's_order": {"agree": 1, "disagree": 0}, "mean_difference": -0.08, "mean_absolute_difference_as_percent_of_the_mean_size": 7.3, "mean_absolute_difference_in_changes_between_atoms_as_percent_of_their_mean_size": 7.3}}, "median minutes for one hole on 32 CPUs, with each functional starting from the last one's orbitals": {"PBEsol": 5.5, "r²SCAN": 5.5, "HSE06": 56.4}, "run_times": ["single points of the ground state in VASP, in PBEsol, then r²SCAN, then HSE06, 2 runs (270 to 271 atoms): 4,473 to 5,388 s each on 32 vCPUs (AMD EPYC).", "single points with a core hole in VASP, in PBEsol, then r²SCAN, then HSE06, 13 runs (270 to 271 atoms): 2,311 to 4,992 s each on 32 vCPUs (AMD EPYC, Intel Xeon)."]}